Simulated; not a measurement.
{"material": "amorphous As₃₁Ge₁₆Se₅₃", "nominal_atomic_percent": {"As": 31.0, "Ge": 16.0, "Se": 53.0}, "how_its_cells_were_made": "A learned potential (a NEP) cooled 6 melts of about 100 atoms (starting temperature 1200 K) at 0.7 K/ps, under 0.3 GPa, and another, PET-MAD, annealed them. VASP, in r²SCAN+rVV10 without spin, then relaxed each glass's atoms and volume at 0 K. The melts were cooled under a load, which was chosen to bring six trial glasses near their measured densities. So fast a quench leaves more disorder than a real glass has, and the composition may really crystallise or unmix.", "cells": 6, "density": {"method": "The volume that VASP's r²SCAN+rVV10 gave after the learned potential's quench.", "known_error": "It was about 4% under the measured density in 32 chalcogenide glasses and films.", "g_per_cm3": 4.33}, "thermal_conductivity": {"method": "Calculated by the harmonic theory of Allen and Feldman, in r²SCAN+rVV10 without spin, by our plane-wave PAW DFT code. That relaxed each cell's atoms again at its volume, to 0.003 eV/Å, and found its force constants by perturbation theory, at 300 eV and Γ. They were interpolated to 4×4×4 wavevectors, with the long-ranged forces of the Born charges. Those forces are left out in cell 4, where the filled and empty levels at that k-point, which may be a defect's, lie within 0.5 eV, and the levels there are smeared by 0.05 eV. A mode's diffusivity sums its couplings to the others by the heat flux, and we gave that sum's delta function a Gaussian's standard deviation of 0.39 to 0.43 meV, which is four spacings of the lower half of the modes. The modes have Bose–Einstein statistics, and the structure is frozen at every temperature. Anharmonicity, the long free paths of sound waves, any electrons' heat and a film's interfaces are left out.", "known_error": "It usually reads low, and it failed its check on changes. For about 35 chalcogenide glasses and films at room temperature, it gave a median of about 0.75 of the measured value, and 0.6 to 1.15 for eight in ten. Most bulk selenides read about 0.7, as did Ge₂Sb₂Te₅, the best-measured film, while one laboratory's films and two Te-rich glasses mostly read high. It followed the changes among bulk Ge–Ga–Se glasses, but among like tellurides it did worse than assuming none. Other temperatures are unchecked, and many such glasses soften or crystallise below 600 K.", "numerical_tests": "In tests on about ten chalcogenide cells, another k-point moved the value at 300 K by up to 4%, and the recommended 500 eV by about 1% at most. Leaving out the Born charges' forces lowered it by 2 to 6%. VASP's force constants, with our own sum, gave 7% more in one cell. Twice the atoms moved GeSe₂'s by −1 ± 3%.", "at_300_k_w_per_m_k": 0.147, "its_standard_error_over_the_cells": 0.003, "by_cell_at_300_k_w_per_m_k": {"1": 0.151, "2": 0.157, "3": 0.141, "4": 0.135, "5": 0.144, "6": 0.152}, "thermal_diffusivity_at_300_k_mm2_per_s": 0.11, "by_temperature_w_per_m_k": {"100 K": 0.131, "150 K": 0.14, "200 K": 0.144, "250 K": 0.145, "300 K": 0.147, "400 K": 0.148, "500 K": 0.148, "600 K": 0.149}}, "minimum_thermal_conductivity": {"method": "Cahill and Pohl's formula, for comparison, with the speeds of sound from Voigt's averages of VASP's r²SCAN+rVV10 elastic constants. For those a learned potential proposed how the ions follow a strain.", "known_error": "It reads high. For about 35 chalcogenides, the value at 300 K was a median 1.3 times the measured one, and 1.1 to 2.1 for eight in ten. Such cells' Young's moduli average about 14% under the measured ones, so the speeds are probably a little low.", "longitudinal_and_transverse_speeds_km_per_s": [2.27, 1.23], "at_300_k_w_per_m_k": 0.27, "at_high_temperature_w_per_m_k": 0.28}, "thermodynamics": {"method": "Our harmonic sums over the same r²SCAN+rVV10 modes of our DFT code, at constant volume.", "known_error": "They weren't checked against measurements. They leave out anharmonicity, expansion, the glass transition and the configurational entropy.", "heat_capacity_j_per_g_k": {"100 K": 0.22, "150 K": 0.266, "200 K": 0.288, "250 K": 0.3, "300 K": 0.307, "400 K": 0.315, "500 K": 0.319, "600 K": 0.321}, "vibrational_entropy_at_300_k_j_per_k_and_mole_of_atoms": 40.1, "zero_point_energy_mev_per_atom": 27.8}, "vibrations": {"method": "Our sums over the same harmonic r²SCAN+rVV10 modes and Allen–Feldman diffusivities of our DFT code, with the cells pooled. A participation ratio is 1 where all atoms share a mode's energy equally.", "known_error": "They weren't checked against measurements. In four cells of various glasses, VASP's wavenumbers agreed within about 5 cm⁻¹ (root mean square). So small a cell describes the lowest band poorly, and overstates a localised mode's participation ratio.", "columns": ["per cent of the modes", "their mean diffusivity in mm²/s", "per cent of the conductivity at 300 K", "their mean participation ratio at Γ", "per cent of the infrared intensity at Γ, by the Born charges of cells 1, 2, 3, 5 and 6"], "by_wavenumber_per_cm": {"0 to 20": [2.5, 0.46, 11.1, 0.4, 0.1], "20 to 40": [7.8, 0.282, 21.1, 0.46, 0.6], "40 to 60": [9.6, 0.213, 19.5, 0.44, 1.4], "60 to 80": [10.2, 0.171, 16.6, 0.45, 2.5], "80 to 100": [10.0, 0.129, 12.2, 0.44, 3.0], "100 to 120": [8.0, 0.091, 6.8, 0.41, 4.1], "120 to 140": [6.0, 0.058, 3.3, 0.31, 2.6], "140 to 160": [2.6, 0.021, 0.5, 0.13, 2.1], "160 to 180": [1.4, 0.013, 0.2, 0.09, 3.4], "180 to 200": [4.5, 0.019, 0.7, 0.11, 8.2], "200 to 220": [5.6, 0.022, 1.1, 0.12, 15.4], "220 to 240": [8.3, 0.025, 1.8, 0.15, 16.9], "240 to 260": [8.8, 0.034, 2.6, 0.2, 16.1], "260 to 280": [7.6, 0.026, 1.6, 0.16, 9.9], "280 to 300": [5.0, 0.016, 0.7, 0.09, 9.7], "300 to 320": [1.9, 0.011, 0.2, 0.06, 3.8], "320 to 340": [0.3, 0.001, 0.0, 0.03, 0.2]}}, "dielectric_response": {"method": "Perturbation theory in r²SCAN+rVV10 by our DFT code, on one shifted k-point, with the ions' part from the harmonic modes at Γ. One soft mode can dominate that part in a cell, so these are medians over cells 1, 2, 3, 5 and 6.", "known_error": "These weren't checked against measurements, and defect levels in a quenched cell's gap can inflate them. In 99 chalcogenide cells the electronic constant was a median 6% above that of a method in VASP, and the static one 9%. In cells 1 and 5, the program warned that the k-points may be too few for this response.", "electronic_dielectric_constant": 7.86, "static_dielectric_constant": 11.1, "mean_born_charges_e": {"As": 1.01, "Ge": 2.32, "Se": -1.29}}, "run_times": ["r²SCAN+rVV10 relaxation, perturbation theory with a field and Allen–Feldman sums in our DFT code, 5 runs (98 to 102 atoms): 1,019 to 1,248 s each on 16 vCPUs (AMD EPYC).", "r²SCAN+rVV10 relaxation, perturbation theory and Allen–Feldman sums in our DFT code (102 atoms): 856 s on 16 vCPUs (AMD EPYC)."]}